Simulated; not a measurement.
{"formula": "ZrRuPtIn", "space_group": "I-4m2", "property": "plasma frequency and Fermi velocity", "method": {"name": "r²SCAN", "program": "The DFT code and BoltzTraP2 26.3.1", "known_error": "In our tests on 28 metals, its plasma frequencies missed the measured ones by 13% in the median and were mostly too high, most of all in the magnets Fe and FeSn, at 1.7 and 2.6 times the measured."}, "notes": ["BoltzTraP2 interpolated the bands from 288 irreducible k-points. The sums over the Fermi surface are at 300 K, without spin–orbit coupling. The plasma frequency is Drude's, unscreened. All electrons are taken to have one mean free path λ, which isn't calculated. Correlations that make electrons heavier are left out."], "caution": "Some of these results are doubtful; see the notes after them.", "structure": {"cell": {"a": 4.356, "c": 7.27}, "sites": [["Zr", "2a", 0, 0, 0], ["Ru", "2c", 0, 0.5, 0.25], ["Pt", "2d", 0, 0.5, 0.75], ["In", "2b", 0, 0, 0.5]], "relaxed_in": "r²SCAN", "starting_structure": "a calculated one from the Alexandria database"}, "values": {"plasma_frequency_eV": 4.78, "rms_fermi_velocity_1e5_m_per_s": 7.67, "resistivity_times_mean_free_path_1e-16_ohm_m2": 16.7, "lowest_plasma_frequency_eV": 1.81, "highest_plasma_frequency_eV": 7.88, "resistivity_times_mean_free_path_along_best_axis_1e-16_ohm_m2": 6.27, "resistivity_times_mean_free_path_along_worst_axis_1e-16_ohm_m2": 97.9}, "ground_state": {"method": "r²SCAN", "program": "dft", "energy_above_hull_meV_per_atom": 29, "magnetic_order": "none"}, "notes_on_the_results": {"notes": ["The plasma frequency is 1.81 eV in the ab plane and 7.88 along c, with a root mean square of 4.78. On their own k-mesh, these sums have 0.26 states per eV and atom at the Fermi level.", "The resistivity times λ is 97.9 × 10⁻¹⁶ Ω m² in the ab plane and 6.27 along c, with a harmonic mean of 16.7.", "Its free electrons move almost only along one direction. Such a metal often opens a gap by a Peierls distortion, which needs a larger cell or less symmetry than the relaxation allows."]}, "run_times": {"this_property": ["r²SCAN single point with band energies, 3 runs (4 atoms, 9×9×9 k-mesh): from 9 s (bands at 105 k-points) to 25 s (bands at 320 k-points) on 4 vCPUs (AMD EPYC), summing to 48 s.", "BoltzTraP2, band interpolation and Boltzmann transport, 2 runs (4 atoms, 4 bands): 8 s (105 irreducible k-points) and 11 s (288 irreducible k-points) on 4 vCPUs (Intel Xeon).", "Together these used 4.5 vCPU-minutes."]}}